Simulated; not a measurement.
{"material": "amorphous Ta₀.₈B₀.₂O₂.₃ on GaN", "family": "amorphous insulators on GaN and silicon carbide", "design": {"channel": "GaN", "host": "Ta", "guest": "B", "share": 0.2, "nitrogen": 0}, "what": "one periodic stack of amorphous Ta₀.₈B₀.₂O₂.₃ and GaN(0001), with two interfaces", "formula": "Ga120Ta24B6H18N120O78", "method": "Quenched from the melt with the learned potential PET-MAD, and partly relaxed in r²SCAN with the channel's inner planes held. The barriers use this stack's line-up, HSE06 edges for the channel, and dielectric-dependent PBE0 edges for the vibrating glass. The channel is two mirrored halves, whose backs are capped with hydrogen and face each other across a gap.", "check_against_measurements": {"summary": "Barriers for holes were compared with 18 photoemission values from three groups, mostly of simple oxides on GaN. A change of insulator within one group's values was 0.63 eV off, against 1.03 eV for predicting no change, but among the metal oxides alone it was hardly better than predicting no change. Barriers for electrons failed the same check (1.6 eV off, no better than no change), and oxynitrides, the interface's own dipole and the other properties are unchecked.", "properties": {"barrier for holes": {"bar": "missed, with an error in a change of 0.63 eV, where 0.5 was allowed and predicting no change gives 1.03", "least_change_taken_as_resolved": "0.65 eV"}}, "failed": {"barrier for electrons": "an error in a change of 1.63 eV, against a bar of 0.50 and 1.60 for predicting no change"}}, "known_limit": "Against 12 measured cases on GaN and SiC, ten of this method's conduction edges were within about 0.8 eV, as often high as low. MgO's was about 3 eV too low, and that of an oxide of Al and Ti 1.5 eV too high. So a change in the barrier for electrons between insulators was no better than predicting none.", "caveats": ["By our own rule, a cell is partly crystallised if its cations' strongest Bragg peak is over half a perfect crystal's. Glassy ones have 0.15 to 0.4 of it, and some lie between.", "The hybrid's gaps of these glasses can miss those of real films by about 2 eV either way. Silica's is 9.9 eV against a measured 8.9 (Afanas'ev and Stesmans, 2000), and MgO's barriers on GaN are 2.3 eV for holes and 0.1 for electrons, against a measured 1.2 and 2.8 (Supardan and colleagues, 2019)."], "against_photoemission": "This very pair wasn't compared. In the check's Ta₂O₅ on GaN, the insulator's conduction edge over the channel's valence edge is 0.78 eV above one group's measured value, and the barrier for holes is 0.44 eV above one group's measured value. This design may miss by another amount.", "quench_ps": 13.8, "partly_crystallised": false, "strongest_bragg_peak_of_the_cations": 0.263, "barriers_ev": {"electrons": 1.393, "holes": 1.301}, "r2scan_gap_at_one_k_point_ev": 2.16, "largest_force_left_ev_angstrom": 0.127, "structure_from_learned_potential": {"lattice_angstrom": [[9.567, 5.524, 0.0], [-9.567, 5.524, 0.0], [0.0, 0.0, 45.15]], "sites_fractional": [["Ga", 0.0126, 0.4996, 0.6253], ["Ga", 0.1692, 0.8348, 0.6205], ["Ga", 0.0005, 0.0034, 0.6209], ["Ga", 0.1665, 0.3317, 0.6197], ["Ga", 0.3362, 0.6627, 0.6239], ["Ga", 0.3305, 0.1685, 0.62], ["Ga", 0.502, 0.5022, 0.621], ["Ga", 0.665, 0.8327, 0.6222], ["Ga", 0.5009, 0.0036, 0.6197], ["Ga", 0.6651, 0.3332, 0.6172], ["Ga", 0.8363, 0.666, 0.6208], ["Ga", 0.8328, 0.1697, 0.6206], ["N", 0.1715, 0.6682, 0.6085], ["N", 0.3343, 0.0031, 0.6065], ["N", 0.1659, 0.1661, 0.6055], ["N", 0.335, 0.499, 0.6067], ["N", 0.498, 0.834, 0.6082], ["N", 0.4969, 0.3345, 0.6061], ["N", 0.6705, 0.6686, 0.6071], ["N", 0.8306, 0.0004, 0.6081], ["N", 0.6658, 0.1664, 0.6055], ["N", 0.8419, 0.4996, 0.6083], ["N", 0.001, 0.8347, 0.608], ["N", 0.0002, 0.3329, 0.607], ["Ga", 0.1674, 0.6661, 0.5649], ["Ga", 0.3335, 0.0006, 0.5635], ["Ga", 0.1666, 0.1668, 0.5632], ["Ga", 0.3338, 0.5002, 0.5639], ["Ga", 0.4991, 0.8326, 0.5645], ["Ga", 0.4987, 0.3336, 0.5632], ["Ga", 0.6671, 0.667, 0.564], ["Ga", 0.8327, 0.9999, 0.5643], ["Ga", 0.6666, 0.166, 0.5629], ["Ga", 0.8363, 0.5006, 0.5644], ["Ga", 0.0003, 0.8338, 0.5641], ["Ga", 1.0, 0.3339, 0.564], ["N", 0.0, 0.5, 0.5497], ["N", 0.1667, 0.8333, 0.5497], ["N", 0.0, 0.0, 0.5497], ["N", 0.1667, 0.3333, 0.5497], ["N", 0.3333, 0.6667, 0.5497], ["N", 0.3333, 0.1667, 0.5497], ["N", 0.5, 0.5, 0.5497], ["N", 0.6667, 0.8333, 0.5497], ["N", 0.5, 0.0, 0.5497], ["N", 0.6667, 0.3333, 0.5497], ["N", 0.8333, 0.6667, 0.5497], ["N", 0.8333, 0.1667, 0.5497], ["Ga", 0.0, 0.5, 0.5064], ["Ga", 0.1667, 0.8333, 0.5064], ["Ga", 0.0, 0.0, 0.5064], ["Ga", 0.1667, 0.3333, 0.5064], ["Ga", 0.3333, 0.6667, 0.5064], ["Ga", 0.3333, 0.1667, 0.5064], ["Ga", 0.5, 0.5, 0.5064], ["Ga", 0.6667, 0.8333, 0.5064], ["Ga", 0.5, 0.0, 0.5064], ["Ga", 0.6667, 0.3333, 0.5064], ["Ga", 0.8333, 0.6667, 0.5064], ["Ga", 0.8333, 0.1667, 0.5064], ["N", 0.1667, 0.6667, 0.4922], ["N", 0.3333, 1.0, 0.4922], ["N", 0.1667, 0.1667, 0.4922], ["N", 0.3333, 0.5, 0.4922], ["N", 0.5, 0.8333, 0.4922], ["N", 0.5, 0.3333, 0.4922], ["N", 0.6667, 0.6667, 0.4922], ["N", 0.8333, 1.0, 0.4922], ["N", 0.6667, 0.1667, 0.4922], ["N", 0.8333, 0.5, 0.4922], ["N", 0.0, 0.8333, 0.4922], ["N", 1.0, 0.3333, 0.4922], ["Ga", 0.1667, 0.6667, 0.4489], ["Ga", 0.3333, 1.0, 0.4489], ["Ga", 0.1667, 0.1667, 0.4489], ["Ga", 0.3333, 0.5, 0.4489], ["Ga", 0.5, 0.8333, 0.4489], ["Ga", 0.5, 0.3333, 0.4489], ["Ga", 0.6667, 0.6667, 0.4489], ["Ga", 0.8333, 1.0, 0.4489], ["Ga", 0.6667, 0.1667, 0.4489], ["Ga", 0.8333, 0.5, 0.4489], ["Ga", 0.0, 0.8333, 0.4489], ["Ga", 1.0, 0.3333, 0.4489], ["N", 0.0, 0.5, 0.4347], ["N", 0.1667, 0.8333, 0.4347], ["N", 0.0, 0.0, 0.4347], ["N", 0.1667, 0.3333, 0.4347], ["N", 0.3333, 0.6667, 0.4347], ["N", 0.3333, 0.1667, 0.4347], ["N", 0.5, 0.5, 0.4347], ["N", 0.6667, 0.8333, 0.4347], ["N", 0.5, 0.0, 0.4347], ["N", 0.6667, 0.3333, 0.4347], ["N", 0.8333, 0.6667, 0.4347], ["N", 0.8333, 0.1667, 0.4347], ["Ga", 0.0, 0.5, 0.3913], ["Ga", 0.1667, 0.8333, 0.3913], ["Ga", 0.0, 0.0, 0.3913], ["Ga", 0.1667, 0.3333, 0.3913], ["Ga", 0.3333, 0.6667, 0.3913], ["Ga", 0.3333, 0.1667, 0.3913], ["Ga", 0.5, 0.5, 0.3913], ["Ga", 0.6667, 0.8333, 0.3913], ["Ga", 0.5, 0.0, 0.3913], ["Ga", 0.6667, 0.3333, 0.3913], ["Ga", 0.8333, 0.6667, 0.3913], ["Ga", 0.8333, 0.1667, 0.3913], ["N", 0.1667, 0.6667, 0.3772], ["N", 0.3333, 1.0, 0.3772], ["N", 0.1667, 0.1667, 0.3772], ["N", 0.3333, 0.5, 0.3772], ["N", 0.5, 0.8333, 0.3772], ["N", 0.5, 0.3333, 0.3772], ["N", 0.6667, 0.6667, 0.3772], ["N", 0.8333, 1.0, 0.3772], ["N", 0.6667, 0.1667, 0.3772], ["N", 0.8333, 0.5, 0.3772], ["N", 0.0, 0.8333, 0.3772], ["N", 1.0, 0.3333, 0.3772], ["H", 0.3333, 1.0, 0.3546], ["H", 0.1667, 0.1667, 0.3546], ["H", 0.3333, 0.5, 0.3546], ["H", 0.5, 0.8333, 0.3546], ["H", 0.6667, 0.6667, 0.3546], ["H", 0.6667, 0.1667, 0.3546], ["H", 0.8333, 0.5, 0.3546], ["H", 0.0, 0.8333, 0.3546], ["H", 1.0, 0.3333, 0.3546], ["Ga", 0.0045, 0.5049, 0.0031], ["Ga", 0.1655, 0.8393, 0.9988], ["Ga", 0.9991, 0.0053, 0.9998], ["Ga", 0.1632, 0.3352, 0.9976], ["Ga", 0.3342, 0.6725, 0.9996], ["Ga", 0.3314, 0.1718, 0.999], ["Ga", 0.5003, 0.5025, 0.0], ["Ga", 0.6643, 0.835, 0.001], ["Ga", 0.4966, 0.9999, 0.0006], ["Ga", 0.6702, 0.3396, 0.9988], ["Ga", 0.8339, 0.6722, 0.9984], ["Ga", 0.8348, 0.172, 0.0017], ["N", 0.1695, 0.6764, 0.0145], ["N", 0.33, 0.0057, 0.0137], ["N", 0.1654, 0.1717, 0.0138], ["N", 0.3314, 0.5005, 0.0129], ["N", 0.4994, 0.8339, 0.0152], ["N", 0.501, 0.3353, 0.0131], ["N", 0.6677, 0.6685, 0.0144], ["N", 0.8313, 0.0025, 0.0139], ["N", 0.6647, 0.1696, 0.0134], ["N", 0.8372, 0.5078, 0.014], ["N", 0.9978, 0.8372, 0.0139], ["N", 0.0025, 0.3368, 0.0157], ["Ga", 0.1679, 0.669, 0.0575], ["Ga", 0.3322, 0.0007, 0.057], ["Ga", 0.1667, 0.1677, 0.057], ["Ga", 0.3326, 0.4995, 0.0566], ["Ga", 0.4997, 0.8329, 0.0578], ["Ga", 0.5001, 0.3333, 0.0568], ["Ga", 0.6673, 0.6667, 0.0573], ["Ga", 0.8334, 0.0, 0.0574], ["Ga", 0.6661, 0.1672, 0.0571], ["Ga", 0.8337, 0.5015, 0.0573], ["Ga", 0.9996, 0.8334, 0.057], ["Ga", 0.0014, 0.3336, 0.0581], ["N", 0.0, 0.5, 0.0717], ["N", 0.1667, 0.8333, 0.0717], ["N", 0.0, 0.0, 0.0717], ["N", 0.1667, 0.3333, 0.0717], ["N", 0.3333, 0.6667, 0.0717], ["N", 0.3333, 0.1667, 0.0717], ["N", 0.5, 0.5, 0.0717], ["N", 0.6667, 0.8333, 0.0717], ["N", 0.5, 0.0, 0.0717], ["N", 0.6667, 0.3333, 0.0717], ["N", 0.8333, 0.6667, 0.0717], ["N", 0.8333, 0.1667, 0.0717], ["Ga", 0.0, 0.5, 0.115], ["Ga", 0.1667, 0.8333, 0.115], ["Ga", 0.0, 0.0, 0.115], ["Ga", 0.1667, 0.3333, 0.115], ["Ga", 0.3333, 0.6667, 0.115], ["Ga", 0.3333, 0.1667, 0.115], ["Ga", 0.5, 0.5, 0.115], ["Ga", 0.6667, 0.8333, 0.115], ["Ga", 0.5, 0.0, 0.115], ["Ga", 0.6667, 0.3333, 0.115], ["Ga", 0.8333, 0.6667, 0.115], ["Ga", 0.8333, 0.1667, 0.115], ["N", 0.1667, 0.6667, 0.1292], ["N", 0.3333, 1.0, 0.1292], ["N", 0.1667, 0.1667, 0.1292], ["N", 0.3333, 0.5, 0.1292], ["N", 0.5, 0.8333, 0.1292], ["N", 0.5, 0.3333, 0.1292], ["N", 0.6667, 0.6667, 0.1292], ["N", 0.8333, 1.0, 0.1292], ["N", 0.6667, 0.1667, 0.1292], ["N", 0.8333, 0.5, 0.1292], ["N", 0.0, 0.8333, 0.1292], ["N", 1.0, 0.3333, 0.1292], ["Ga", 0.1667, 0.6667, 0.1726], ["Ga", 0.3333, 1.0, 0.1726], ["Ga", 0.1667, 0.1667, 0.1726], ["Ga", 0.3333, 0.5, 0.1726], ["Ga", 0.5, 0.8333, 0.1726], ["Ga", 0.5, 0.3333, 0.1726], ["Ga", 0.6667, 0.6667, 0.1726], ["Ga", 0.8333, 1.0, 0.1726], ["Ga", 0.6667, 0.1667, 0.1726], ["Ga", 0.8333, 0.5, 0.1726], ["Ga", 0.0, 0.8333, 0.1726], ["Ga", 1.0, 0.3333, 0.1726], ["N", 0.0, 0.5, 0.1867], ["N", 0.1667, 0.8333, 0.1867], ["N", 0.0, 0.0, 0.1867], ["N", 0.1667, 0.3333, 0.1867], ["N", 0.3333, 0.6667, 0.1867], ["N", 0.3333, 0.1667, 0.1867], ["N", 0.5, 0.5, 0.1867], ["N", 0.6667, 0.8333, 0.1867], ["N", 0.5, 0.0, 0.1867], ["N", 0.6667, 0.3333, 0.1867], ["N", 0.8333, 0.6667, 0.1867], ["N", 0.8333, 0.1667, 0.1867], ["Ga", 0.0, 0.5, 0.2301], ["Ga", 0.1667, 0.8333, 0.2301], ["Ga", 0.0, 0.0, 0.2301], ["Ga", 0.1667, 0.3333, 0.2301], ["Ga", 0.3333, 0.6667, 0.2301], ["Ga", 0.3333, 0.1667, 0.2301], ["Ga", 0.5, 0.5, 0.2301], ["Ga", 0.6667, 0.8333, 0.2301], ["Ga", 0.5, 0.0, 0.2301], ["Ga", 0.6667, 0.3333, 0.2301], ["Ga", 0.8333, 0.6667, 0.2301], ["Ga", 0.8333, 0.1667, 0.2301], ["N", 0.1667, 0.6667, 0.2443], ["N", 0.3333, 1.0, 0.2443], ["N", 0.1667, 0.1667, 0.2443], ["N", 0.3333, 0.5, 0.2443], ["N", 0.5, 0.8333, 0.2443], ["N", 0.5, 0.3333, 0.2443], ["N", 0.6667, 0.6667, 0.2443], ["N", 0.8333, 1.0, 0.2443], ["N", 0.6667, 0.1667, 0.2443], ["N", 0.8333, 0.5, 0.2443], ["N", 0.0, 0.8333, 0.2443], ["N", 1.0, 0.3333, 0.2443], ["H", 0.3333, 1.0, 0.2669], ["H", 0.1667, 0.1667, 0.2669], ["H", 0.3333, 0.5, 0.2669], ["H", 0.5, 0.8333, 0.2669], ["H", 0.6667, 0.6667, 0.2669], ["H", 0.6667, 0.1667, 0.2669], ["H", 0.8333, 0.5, 0.2669], ["H", 0.0, 0.8333, 0.2669], ["H", 1.0, 0.3333, 0.2669], ["Ta", 0.989, 0.2154, 0.8618], ["O", 0.1008, 0.4926, 0.7248], ["O", 0.712, 0.8038, 0.8602], ["O", 0.7085, 0.8098, 0.7173], ["O", 0.6335, 0.4676, 0.9071], ["Ta", 0.6809, 0.2076, 0.6862], ["O", 0.0891, 0.1418, 0.8397], ["O", 0.5484, 0.1583, 0.9456], ["O", 0.0296, 0.7666, 0.9004], ["Ta", 0.6939, 0.0811, 0.7579], ["O", 0.2771, 0.9814, 0.8573], ["O", 0.8809, 0.0239, 0.8761], ["O", 0.1705, 0.3211, 0.6603], ["O", 0.8317, 0.7112, 0.9559], ["Ta", 0.0057, 0.4249, 0.7644], ["O", 0.6511, 0.8151, 0.96], ["O", 0.2601, 0.0956, 0.7144], ["O", 0.7758, 0.3931, 0.7027], ["O", 0.1928, 0.5258, 0.7923], ["O", 0.4965, 0.9346, 0.7562], ["O", 0.6036, 0.354, 0.7977], ["O", 0.3018, 0.1519, 0.6618], ["O", 0.2115, 0.3302, 0.7103], ["Ta", 0.6984, 0.4937, 0.6831], ["O", 0.1485, 0.532, 0.9185], ["O", 0.3122, 0.1943, 0.9584], ["O", 0.4072, 0.9653, 0.9137], ["O", 0.528, 0.525, 0.9595], ["Ta", 0.8682, 0.9152, 0.7392], ["Ta", 0.0894, 0.7814, 0.7813], ["Ta", 0.1867, 0.592, 0.8364], ["Ta", 0.6452, 0.6776, 0.9369], ["O", 0.1204, 0.0368, 0.9101], ["Ta", 0.5192, 0.7207, 0.8667], ["O", 0.1263, 0.4012, 0.8479], ["Ta", 0.4528, 0.0223, 0.8734], ["O", 0.5253, 0.2109, 0.8908], ["O", 0.8539, 0.2634, 0.7484], ["B", 0.2162, 0.4158, 0.7856], ["O", 0.9966, 0.0591, 0.7163], ["B", 0.8079, 0.8872, 0.882], ["O", 0.3602, 0.6254, 0.6629], ["B", 0.3717, 0.8993, 0.7443], ["O", 0.3035, 0.6431, 0.9597], ["O", 0.5047, 0.0488, 0.6616], ["B", 0.1783, 0.5682, 0.9484], ["O", 0.1023, 0.3147, 0.7711], ["Ta", 0.0553, 0.6168, 0.8928], ["O", 0.3881, 0.6088, 0.7137], ["Ta", 0.6765, 0.3213, 0.9227], ["Ta", 0.5104, 0.381, 0.8729], ["O", 0.7971, 0.9905, 0.7674], ["O", 0.3823, 0.2564, 0.8373], ["O", 0.6289, 0.3274, 0.6576], ["O", 0.8652, 0.2095, 0.9622], ["Ta", 0.9588, 0.3311, 0.932], ["Ta", 0.2059, 0.2126, 0.9295], ["O", 0.2573, 0.8759, 0.7608], ["Ta", 0.4188, 0.2977, 0.7931], ["O", 0.7805, 0.2293, 0.9109], ["O", 0.0798, 0.5024, 0.6632], ["B", 0.4629, 0.0167, 0.9411], ["Ta", 0.203, 0.4874, 0.6917], ["O", 0.6724, 0.0832, 0.7146], ["O", 0.4195, 0.2689, 0.7501], ["O", 0.6657, 0.1567, 0.7906], ["O", 0.0582, 0.89, 0.8134], ["O", 0.9937, 0.5429, 0.8558], ["O", 0.0101, 0.0153, 0.9589], ["O", 0.5661, 0.1262, 0.841], ["O", 0.1565, 0.7205, 0.8128], ["O", 0.8988, 0.4717, 0.9158], ["O", 0.8925, 0.3984, 0.7997], ["O", 0.5095, 0.5346, 0.8582], ["O", 0.8431, 0.2309, 0.846], ["O", 0.4958, 0.1902, 0.7078], ["O", 0.817, 0.8249, 0.9081], ["O", 0.3835, 0.6598, 0.8353], ["O", 0.3387, 0.4159, 0.7912], ["O", 0.8347, 0.6413, 0.6621], ["O", 0.1215, 0.8361, 0.9585], ["Ta", 0.1936, 0.055, 0.8314], ["O", 0.1438, 0.3191, 0.955], ["O", 0.6364, 0.8093, 0.6621], ["Ta", 0.5482, 0.6672, 0.6907], ["O", 0.9587, 0.8303, 0.7567], ["O", 0.0058, 0.6083, 0.7634], ["O", 0.2774, 0.1038, 0.7933], ["O", 0.7195, 0.3996, 0.9604], ["B", 0.3964, 0.1931, 0.7259], ["Ta", 0.3372, 0.0064, 0.6837], ["O", 0.2373, 0.6975, 0.8734], ["O", 0.2044, 0.8651, 0.6609], ["O", 0.8036, 0.2009, 0.6598], ["Ta", 0.724, 0.295, 0.8244], ["O", 0.0478, 0.4977, 0.9632], ["O", 0.6773, 0.3979, 0.8513], ["O", 0.5191, 0.6751, 0.907], ["O", 0.4368, 0.9298, 0.9639], ["O", 0.3525, 0.8978, 0.714], ["O", 0.017, 0.0387, 0.6606], ["Ta", 0.0046, 0.8683, 0.9342], ["O", 0.6274, 0.559, 0.712], ["Ta", 0.1513, 0.166, 0.6872], ["O", 0.3375, 0.3116, 0.8996], ["O", 0.5394, 0.5184, 0.662], ["O", 0.0435, 0.261, 0.9032], ["O", 0.5218, 0.8943, 0.8695]]}, "structure_after_r2scan": {"lattice_angstrom": [[9.567, 5.524, 0.0], [-9.567, 5.524, 0.0], [0.0, 0.0, 45.15]], "sites_fractional": [["Ga", 0.0108, 0.496, 0.6246], ["Ga", 0.1689, 0.8318, 0.6208], ["Ga", 0.9988, 0.0015, 0.62], ["Ga", 0.1715, 0.3312, 0.6213], ["Ga", 0.3364, 0.6622, 0.6254], ["Ga", 0.3287, 0.1648, 0.6203], ["Ga", 0.5025, 0.4992, 0.6209], ["Ga", 0.6639, 0.8283, 0.6225], ["Ga", 0.5007, 0.0016, 0.62], ["Ga", 0.6646, 0.3305, 0.6169], ["Ga", 0.8368, 0.6637, 0.621], ["Ga", 0.8331, 0.1663, 0.6209], ["N", 0.1711, 0.6655, 0.6087], ["N", 0.3339, 0.0003, 0.6066], ["N", 0.1657, 0.1647, 0.6055], ["N", 0.3368, 0.5001, 0.6074], ["N", 0.4979, 0.8321, 0.6086], ["N", 0.4958, 0.3309, 0.6061], ["N", 0.671, 0.6653, 0.607], ["N", 0.8282, 0.9966, 0.6077], ["N", 0.6664, 0.1644, 0.6056], ["N", 0.841, 0.497, 0.608], ["N", 0.0014, 0.8331, 0.6082], ["N", 0.0028, 0.3292, 0.6076], ["Ga", 0.1678, 0.6659, 0.565], ["Ga", 0.3336, 0.0003, 0.5636], ["Ga", 0.1668, 0.1672, 0.5632], ["Ga", 0.3338, 0.5005, 0.5644], ["Ga", 0.4989, 0.8322, 0.5648], ["Ga", 0.4983, 0.3332, 0.5632], ["Ga", 0.6672, 0.6667, 0.564], ["Ga", 0.8319, 0.9993, 0.5642], ["Ga", 0.6666, 0.1656, 0.563], ["Ga", 0.8361, 0.5004, 0.5642], ["Ga", 0.0003, 0.8335, 0.5641], ["Ga", 0.0006, 0.3332, 0.5644], ["N", 0.0, 0.5, 0.5497], ["N", 0.1667, 0.8333, 0.5497], ["N", 0.0, 0.0, 0.5497], ["N", 0.1667, 0.3333, 0.5497], ["N", 0.3333, 0.6667, 0.5497], ["N", 0.3333, 0.1667, 0.5497], ["N", 0.5, 0.5, 0.5497], ["N", 0.6667, 0.8333, 0.5497], ["N", 0.5, 0.0, 0.5497], ["N", 0.6667, 0.3333, 0.5497], ["N", 0.8333, 0.6667, 0.5497], ["N", 0.8333, 0.1667, 0.5497], ["Ga", 0.0, 0.5, 0.5064], ["Ga", 0.1667, 0.8333, 0.5064], ["Ga", 0.0, 0.0, 0.5064], ["Ga", 0.1667, 0.3333, 0.5064], ["Ga", 0.3333, 0.6667, 0.5064], ["Ga", 0.3333, 0.1667, 0.5064], ["Ga", 0.5, 0.5, 0.5064], ["Ga", 0.6667, 0.8333, 0.5064], ["Ga", 0.5, 0.0, 0.5064], ["Ga", 0.6667, 0.3333, 0.5064], ["Ga", 0.8333, 0.6667, 0.5064], ["Ga", 0.8333, 0.1667, 0.5064], ["N", 0.1667, 0.6667, 0.4922], ["N", 0.3333, 1.0, 0.4922], ["N", 0.1667, 0.1667, 0.4922], ["N", 0.3333, 0.5, 0.4922], ["N", 0.5, 0.8333, 0.4922], ["N", 0.5, 0.3333, 0.4922], ["N", 0.6667, 0.6667, 0.4922], ["N", 0.8333, 1.0, 0.4922], ["N", 0.6667, 0.1667, 0.4922], ["N", 0.8333, 0.5, 0.4922], ["N", 0.0, 0.8333, 0.4922], ["N", 1.0, 0.3333, 0.4922], ["Ga", 0.1667, 0.6667, 0.4489], ["Ga", 0.3333, 1.0, 0.4489], ["Ga", 0.1667, 0.1667, 0.4489], ["Ga", 0.3333, 0.5, 0.4489], ["Ga", 0.5, 0.8333, 0.4489], ["Ga", 0.5, 0.3333, 0.4489], ["Ga", 0.6667, 0.6667, 0.4489], ["Ga", 0.8333, 1.0, 0.4489], ["Ga", 0.6667, 0.1667, 0.4489], ["Ga", 0.8333, 0.5, 0.4489], ["Ga", 0.0, 0.8333, 0.4489], ["Ga", 1.0, 0.3333, 0.4489], ["N", 0.0, 0.5, 0.4347], ["N", 0.1667, 0.8333, 0.4347], ["N", 0.0, 0.0, 0.4347], ["N", 0.1667, 0.3333, 0.4347], ["N", 0.3333, 0.6667, 0.4347], ["N", 0.3333, 0.1667, 0.4347], ["N", 0.5, 0.5, 0.4347], ["N", 0.6667, 0.8333, 0.4347], ["N", 0.5, 0.0, 0.4347], ["N", 0.6667, 0.3333, 0.4347], ["N", 0.8333, 0.6667, 0.4347], ["N", 0.8333, 0.1667, 0.4347], ["Ga", 0.0, 0.5, 0.3913], ["Ga", 0.1667, 0.8333, 0.3913], ["Ga", 0.0, 0.0, 0.3913], ["Ga", 0.1667, 0.3333, 0.3913], ["Ga", 0.3333, 0.6667, 0.3913], ["Ga", 0.3333, 0.1667, 0.3913], ["Ga", 0.5, 0.5, 0.3913], ["Ga", 0.6667, 0.8333, 0.3913], ["Ga", 0.5, 0.0, 0.3913], ["Ga", 0.6667, 0.3333, 0.3913], ["Ga", 0.8333, 0.6667, 0.3913], ["Ga", 0.8333, 0.1667, 0.3913], ["N", 0.1667, 0.6667, 0.3772], ["N", 0.3333, 1.0, 0.3772], ["N", 0.1667, 0.1667, 0.3772], ["N", 0.3333, 0.5, 0.3772], ["N", 0.5, 0.8333, 0.3772], ["N", 0.5, 0.3333, 0.3772], ["N", 0.6667, 0.6667, 0.3772], ["N", 0.8333, 1.0, 0.3772], ["N", 0.6667, 0.1667, 0.3772], ["N", 0.8333, 0.5, 0.3772], ["N", 0.0, 0.8333, 0.3772], ["N", 1.0, 0.3333, 0.3772], ["H", 0.3333, 1.0, 0.3546], ["H", 0.1667, 0.1667, 0.3546], ["H", 0.3333, 0.5, 0.3546], ["H", 0.5, 0.8333, 0.3546], ["H", 0.6667, 0.6667, 0.3546], ["H", 0.6667, 0.1667, 0.3546], ["H", 0.8333, 0.5, 0.3546], ["H", 0.0, 0.8333, 0.3546], ["H", 1.0, 0.3333, 0.3546], ["Ga", 0.0039, 0.5022, 0.0028], ["Ga", 0.1655, 0.8369, 0.9989], ["Ga", 0.9995, 0.0031, 0.9996], ["Ga", 0.1626, 0.3323, 0.998], ["Ga", 0.3332, 0.67, 0.9994], ["Ga", 0.3311, 0.1699, 0.9994], ["Ga", 0.5, 0.5012, 0.0005], ["Ga", 0.6639, 0.8339, 0.0017], ["Ga", 0.4937, 0.9968, 0.0005], ["Ga", 0.6691, 0.3367, 0.9992], ["Ga", 0.8332, 0.671, 0.9989], ["Ga", 0.8339, 0.1694, 0.0021], ["N", 0.1687, 0.6736, 0.0144], ["N", 0.3288, 0.0039, 0.0141], ["N", 0.165, 0.1696, 0.014], ["N", 0.3308, 0.4986, 0.0131], ["N", 0.4982, 0.832, 0.0152], ["N", 0.5009, 0.334, 0.0134], ["N", 0.6674, 0.6676, 0.0147], ["N", 0.832, 0.0007, 0.0141], ["N", 0.663, 0.1662, 0.0135], ["N", 0.8367, 0.5057, 0.0138], ["N", 0.998, 0.8357, 0.0141], ["N", 0.0019, 0.3347, 0.0158], ["Ga", 0.1677, 0.6687, 0.0574], ["Ga", 0.332, 0.0005, 0.0572], ["Ga", 0.1665, 0.1675, 0.0571], ["Ga", 0.3324, 0.4993, 0.0567], ["Ga", 0.4994, 0.8326, 0.0578], ["Ga", 0.4999, 0.3331, 0.057], ["Ga", 0.6672, 0.6666, 0.0576], ["Ga", 0.8336, 0.9998, 0.0575], ["Ga", 0.6657, 0.1665, 0.0572], ["Ga", 0.8338, 0.5015, 0.0573], ["Ga", 0.9997, 0.8335, 0.057], ["Ga", 0.0014, 0.3335, 0.0582], ["N", 0.0, 0.5, 0.0717], ["N", 0.1667, 0.8333, 0.0717], ["N", 0.0, 0.0, 0.0717], ["N", 0.1667, 0.3333, 0.0717], ["N", 0.3333, 0.6667, 0.0717], ["N", 0.3333, 0.1667, 0.0717], ["N", 0.5, 0.5, 0.0717], ["N", 0.6667, 0.8333, 0.0717], ["N", 0.5, 0.0, 0.0717], ["N", 0.6667, 0.3333, 0.0717], ["N", 0.8333, 0.6667, 0.0717], ["N", 0.8333, 0.1667, 0.0717], ["Ga", 0.0, 0.5, 0.115], ["Ga", 0.1667, 0.8333, 0.115], ["Ga", 0.0, 0.0, 0.115], ["Ga", 0.1667, 0.3333, 0.115], ["Ga", 0.3333, 0.6667, 0.115], ["Ga", 0.3333, 0.1667, 0.115], ["Ga", 0.5, 0.5, 0.115], ["Ga", 0.6667, 0.8333, 0.115], ["Ga", 0.5, 0.0, 0.115], ["Ga", 0.6667, 0.3333, 0.115], ["Ga", 0.8333, 0.6667, 0.115], ["Ga", 0.8333, 0.1667, 0.115], ["N", 0.1667, 0.6667, 0.1292], ["N", 0.3333, 1.0, 0.1292], ["N", 0.1667, 0.1667, 0.1292], ["N", 0.3333, 0.5, 0.1292], ["N", 0.5, 0.8333, 0.1292], ["N", 0.5, 0.3333, 0.1292], ["N", 0.6667, 0.6667, 0.1292], ["N", 0.8333, 1.0, 0.1292], ["N", 0.6667, 0.1667, 0.1292], ["N", 0.8333, 0.5, 0.1292], ["N", 0.0, 0.8333, 0.1292], ["N", 1.0, 0.3333, 0.1292], ["Ga", 0.1667, 0.6667, 0.1726], ["Ga", 0.3333, 1.0, 0.1726], ["Ga", 0.1667, 0.1667, 0.1726], ["Ga", 0.3333, 0.5, 0.1726], ["Ga", 0.5, 0.8333, 0.1726], ["Ga", 0.5, 0.3333, 0.1726], ["Ga", 0.6667, 0.6667, 0.1726], ["Ga", 0.8333, 1.0, 0.1726], ["Ga", 0.6667, 0.1667, 0.1726], ["Ga", 0.8333, 0.5, 0.1726], ["Ga", 0.0, 0.8333, 0.1726], ["Ga", 1.0, 0.3333, 0.1726], ["N", 0.0, 0.5, 0.1867], ["N", 0.1667, 0.8333, 0.1867], ["N", 0.0, 0.0, 0.1867], ["N", 0.1667, 0.3333, 0.1867], ["N", 0.3333, 0.6667, 0.1867], ["N", 0.3333, 0.1667, 0.1867], ["N", 0.5, 0.5, 0.1867], ["N", 0.6667, 0.8333, 0.1867], ["N", 0.5, 0.0, 0.1867], ["N", 0.6667, 0.3333, 0.1867], ["N", 0.8333, 0.6667, 0.1867], ["N", 0.8333, 0.1667, 0.1867], ["Ga", 0.0, 0.5, 0.2301], ["Ga", 0.1667, 0.8333, 0.2301], ["Ga", 0.0, 0.0, 0.2301], ["Ga", 0.1667, 0.3333, 0.2301], ["Ga", 0.3333, 0.6667, 0.2301], ["Ga", 0.3333, 0.1667, 0.2301], ["Ga", 0.5, 0.5, 0.2301], ["Ga", 0.6667, 0.8333, 0.2301], ["Ga", 0.5, 0.0, 0.2301], ["Ga", 0.6667, 0.3333, 0.2301], ["Ga", 0.8333, 0.6667, 0.2301], ["Ga", 0.8333, 0.1667, 0.2301], ["N", 0.1667, 0.6667, 0.2443], ["N", 0.3333, 1.0, 0.2443], ["N", 0.1667, 0.1667, 0.2443], ["N", 0.3333, 0.5, 0.2443], ["N", 0.5, 0.8333, 0.2443], ["N", 0.5, 0.3333, 0.2443], ["N", 0.6667, 0.6667, 0.2443], ["N", 0.8333, 1.0, 0.2443], ["N", 0.6667, 0.1667, 0.2443], ["N", 0.8333, 0.5, 0.2443], ["N", 0.0, 0.8333, 0.2443], ["N", 1.0, 0.3333, 0.2443], ["H", 0.3333, 1.0, 0.2669], ["H", 0.1667, 0.1667, 0.2669], ["H", 0.3333, 0.5, 0.2669], ["H", 0.5, 0.8333, 0.2669], ["H", 0.6667, 0.6667, 0.2669], ["H", 0.6667, 0.1667, 0.2669], ["H", 0.8333, 0.5, 0.2669], ["H", 0.0, 0.8333, 0.2669], ["H", 1.0, 0.3333, 0.2669], ["Ta", 0.9872, 0.2001, 0.862], ["O", 0.1022, 0.4939, 0.7259], ["O", 0.7054, 0.789, 0.8604], ["O", 0.6725, 0.7869, 0.7195], ["O", 0.6275, 0.4467, 0.9072], ["Ta", 0.6778, 0.1986, 0.686], ["O", 0.089, 0.1306, 0.8394], ["O", 0.545, 0.1397, 0.9456], ["O", 0.0204, 0.7499, 0.901], ["Ta", 0.6879, 0.0654, 0.758], ["O", 0.2723, 0.9691, 0.8566], ["O", 0.8798, 0.0085, 0.8758], ["O", 0.2032, 0.3251, 0.6614], ["O", 0.8276, 0.7076, 0.9569], ["Ta", 0.0009, 0.4087, 0.7651], ["O", 0.6474, 0.8156, 0.9607], ["O", 0.2588, 0.1, 0.7143], ["O", 0.775, 0.3835, 0.7026], ["O", 0.1917, 0.5158, 0.793], ["O", 0.4857, 0.9258, 0.7575], ["O", 0.6038, 0.3389, 0.7981], ["O", 0.2894, 0.1355, 0.6613], ["O", 0.1087, 0.2772, 0.7091], ["Ta", 0.7013, 0.4872, 0.6826], ["O", 0.1466, 0.5186, 0.9185], ["O", 0.3103, 0.1844, 0.9587], ["O", 0.3937, 0.9477, 0.9141], ["O", 0.5303, 0.5237, 0.9602], ["Ta", 0.8441, 0.8785, 0.7395], ["Ta", 0.0723, 0.7593, 0.7815], ["Ta", 0.1787, 0.5757, 0.8363], ["Ta", 0.6427, 0.6789, 0.9377], ["O", 0.1184, 0.0234, 0.91], ["Ta", 0.5126, 0.7067, 0.867], ["O", 0.1234, 0.3877, 0.8487], ["Ta", 0.4451, 0.0058, 0.8738], ["O", 0.5193, 0.1923, 0.8913], ["O", 0.8494, 0.2481, 0.7491], ["B", 0.2191, 0.4087, 0.7858], ["O", 0.9823, 0.0027, 0.7154], ["B", 0.8025, 0.8725, 0.8817], ["O", 0.3536, 0.63, 0.6653], ["B", 0.361, 0.8919, 0.7457], ["O", 0.3011, 0.6327, 0.9597], ["O", 0.5003, 0.0406, 0.662], ["B", 0.1763, 0.5566, 0.9482], ["O", 0.1053, 0.3056, 0.7715], ["Ta", 0.0513, 0.6033, 0.8931], ["O", 0.3682, 0.544, 0.7122], ["Ta", 0.6724, 0.3042, 0.9228], ["Ta", 0.5043, 0.3648, 0.8732], ["O", 0.7914, 0.9744, 0.7667], ["O", 0.3814, 0.2464, 0.8369], ["O", 0.6289, 0.3195, 0.6572], ["O", 0.8637, 0.2, 0.9626], ["Ta", 0.9574, 0.3187, 0.9321], ["Ta", 0.2009, 0.1988, 0.93], ["O", 0.2428, 0.8572, 0.7621], ["Ta", 0.4215, 0.2915, 0.7925], ["O", 0.7798, 0.2158, 0.9109], ["O", 0.0675, 0.485, 0.6627], ["B", 0.4507, 0.9998, 0.9412], ["Ta", 0.1837, 0.4677, 0.692], ["O", 0.6614, 0.074, 0.7151], ["O", 0.4234, 0.2717, 0.7491], ["O", 0.6664, 0.1398, 0.7917], ["O", 0.0576, 0.8829, 0.8124], ["O", 0.9865, 0.5238, 0.8569], ["O", 0.0104, 0.0093, 0.9586], ["O", 0.5632, 0.1101, 0.8418], ["O", 0.1369, 0.6989, 0.8135], ["O", 0.8967, 0.4577, 0.9167], ["O", 0.8928, 0.3806, 0.8007], ["O", 0.5046, 0.5205, 0.8598], ["O", 0.8402, 0.2155, 0.847], ["O", 0.4929, 0.1884, 0.7064], ["O", 0.811, 0.813, 0.9084], ["O", 0.3774, 0.6469, 0.8358], ["O", 0.343, 0.412, 0.7914], ["O", 0.8385, 0.6365, 0.6621], ["O", 0.1159, 0.826, 0.9589], ["Ta", 0.195, 0.0465, 0.8301], ["O", 0.1424, 0.3091, 0.9556], ["O", 0.6332, 0.7903, 0.6619], ["Ta", 0.5362, 0.6475, 0.6903], ["O", 0.9236, 0.7892, 0.7594], ["O", 0.9912, 0.5855, 0.764], ["O", 0.2821, 0.0992, 0.7922], ["O", 0.7158, 0.3826, 0.9604], ["B", 0.3971, 0.1952, 0.7248], ["Ta", 0.3321, 0.0006, 0.6837], ["O", 0.2319, 0.6843, 0.8735], ["O", 0.2009, 0.855, 0.6614], ["O", 0.8001, 0.1866, 0.6603], ["Ta", 0.72, 0.2779, 0.8252], ["O", 0.0464, 0.4878, 0.9632], ["O", 0.6729, 0.3803, 0.852], ["O", 0.5139, 0.6671, 0.9077], ["O", 0.4178, 0.9164, 0.965], ["O", 0.344, 0.8979, 0.7156], ["O", 0.0016, 0.041, 0.6594], ["Ta", 0.0012, 0.8574, 0.9341], ["O", 0.6321, 0.5524, 0.7115], ["Ta", 0.1325, 0.1479, 0.6875], ["O", 0.334, 0.2958, 0.9], ["O", 0.5387, 0.5065, 0.6619], ["O", 0.0414, 0.2453, 0.9036], ["O", 0.5185, 0.8811, 0.8714]]}, "definitions": "The barrier for holes is the channel's valence edge less the insulator's, and that for electrons is the insulator's conduction edge less the channel's. By our own rule, the glass's valence edge passes over one filled level for every 20 anions, which in oxides usually puts it 0.2 to 0.7 eV under the highest, and with nitrogen can put it further. Its conduction edge passes over up to as many empty levels that are spread over fewer than ten atoms.", "run_times": ["r²SCAN and HSE06 on the channel's crystal (4 atoms): 11 s on 16 vCPUs (Intel Xeon).", "melt, quench and vibrations of the glass with PET-MAD, 6 runs (99 atoms): 1,955 to 2,280 s each on 4 vCPUs (AMD EPYC).", "r²SCAN relaxation of the glass in the DFT code, 6 runs (99 atoms): 195 to 463 s each on 16 vCPUs (AMD EPYC).", "levels of the glass in the DFT code, once with HSE06 and twice with dielectric-dependent PBE0, 6 runs (99 atoms): 195 to 840 s each on 16 vCPUs (AMD EPYC, Intel Xeon).", "melt and quench of the insulator on the channel with PET-MAD, 10 runs (276 atoms): 813 to 1,658 s each on 16 vCPUs (AMD EPYC, Intel Xeon).", "r²SCAN relaxation of the stack in the DFT code, 10 runs (366 atoms): 414 to 846 s each on 16 vCPUs (Intel Xeon)."]}